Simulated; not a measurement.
{"formula": "Ta6NbPd", "space_group": "Cmmm", "property": "relaxed structure and formation energy", "method": {"name": "r²SCAN", "program": "dft", "known_error": "On alloys and other crystals with few anions or none in our tests, it missed measured formation enthalpies by 0.05 eV per atom and volumes by 1.5% on average. Its competing phases and elements may have used any of our builds. Put on one zero, their energies agreed within 0.13 meV per atom in nine of ten, but about one magnetic run in fifty ended in another state."}, "notes": ["A learned potential took the relaxation's first steps, and DFT finished it. No distortion of lower symmetry was looked for, except any that an order of spins or orbitals brings, so the crystal may be unstable against one.", "The values with spin–orbit coupling rest on a further run, with no atom moved. All the others leave it out.", "The hull is built from a list of measured and predicted phases of these elements, in the same method. Most of those were relaxed by a learned potential and then loosely by DFT, which in a few left the potential's cell as it was.", "In our tests the cohesive energies of 22 transition metals missed by 0.4 eV per atom on average, and a compound carries its elements' errors in proportion.", "The states at the Fermi level are averaged over about 0.1 eV.", "A label such as Ta1 counts that element's sites, in the structure's order.", "The formation energy is relative to bcc Ta, bcc Nb and fcc Pd (ferromagnetic in r²SCAN, unlike the real metal; the moments lower that metal by about 10 meV per Pd atom).", "Our list of phases has no other structure of this formula, so none was compared."], "values": {"formation_energy_eV_per_atom": -0.056, "energy_above_hull_meV_per_atom": 55, "cohesive_energy_eV_per_atom": 7.34, "band_gap_eV": 0.0, "states_at_fermi_level_per_eV_per_atom": 0.82, "unenhanced_sommerfeld_coefficient_mJ_per_K2_per_mol_of_atoms": 1.93, "density_g_per_cm3": 15.26, "volume_Å3_per_atom": 17.48, "magnetic_order": "none", "formation_energy_with_spin_orbit_eV_per_atom": -0.056, "band_gap_with_spin_orbit_eV": 0.0, "states_at_fermi_level_with_spin_orbit_per_eV_per_atom": 0.82, "dimensions_of_bonding": 3, "is_polar": false, "nearest_neighbours_Å": {"Ta–Nb": 2.78, "Ta–Ta": 2.81, "Ta–Pd": 2.85}, "neighbours": {"Ta1": "10 Ta (4 at 2.81 and 6 at 3.27 Å), 2 Nb at 2.85 Å and 2 Pd at 2.85 Å", "Ta2": "2 Nb at 2.78 Å, 10 Ta at 2.82 to 3.37 Å and 2 Pd at 2.85 Å", "Ta3": "10 Ta (8 at 2.81 to 2.88 and 2 at 3.27 Å), 2 Pd at 3.27 Å and 2 Nb at 3.28 Å", "Nb": "12 Ta (4 at 2.78, 4 at 2.85 and 4 at 3.28 Å) and 2 Pd at 3.27 Å", "Pd": "12 Ta (8 at 2.85 and 4 at 3.27 Å) and 2 Nb at 3.27 Å"}, "lowest_mixture_of_other_formulas": [{"formula": "Ta8Pd", "space_group": "I4/mmm", "share_of_atoms": 0.656, "formation_energy_eV_per_atom": -0.096, "structure_is_by_analogy": true}, {"formula": "Ta4Nb4Pd", "space_group": "I4/mmm", "share_of_atoms": 0.281, "formation_energy_eV_per_atom": -0.109, "structure_is_by_analogy": true}, {"formula": "Ta2Pd", "space_group": "P4/nmm", "share_of_atoms": 0.062, "formation_energy_eV_per_atom": -0.267, "structure_is_from": "OQMD"}], "energy_above_that_mixture_meV_per_atom": 55}, "structure": {"cell": {"a": 6.536, "b": 9.338, "c": 4.584}, "sites": [["Ta", "4e", 0.25, 0.25, 0], ["Ta", "4h", 0.2419, 0, 0.5], ["Ta", "4j", 0, 0.2506, 0.5], ["Nb", "2a", 0, 0, 0], ["Pd", "2b", 0.5, 0, 0]], "relaxed_in": "r²SCAN", "before_relaxation": {"source": "a calculated one from the Alexandria database", "space_group": "Cmmm", "cell": {"a": 6.566, "b": 9.347, "c": 4.636}, "sites": [["Ta", "4e", 0.25, 0.25, 0], ["Ta", "4h", 0.2427, 0, 0.5], ["Ta", "4j", 0, 0.2498, 0.5], ["Nb", "2a", 0, 0, 0], ["Pd", "2b", 0.5, 0, 0]]}}, "notes_on_the_results": {"notes": ["No lower state came from starting with parallel spins."]}, "run_times": {"relaxation_and_ground_state": ["The learned potential PET-MAD, first guess at the structure, which DFT may not use (8 atoms): 16 s on 4 vCPUs (AMD EPYC).", "r²SCAN single point, 5 runs (8 atoms): from 10 s (72 k-points, spin-polarised) to 21 s (648 k-points) on 4 vCPUs (AMD EPYC), summing to 71 s.", "r²SCAN relaxation, 2 runs (8 atoms): 8 s (256 k-points, 7 steps) and 12 s (648 k-points, 5 steps) on 16 vCPUs (AMD EPYC).", "r²SCAN single point with band energies (8 atoms, 336 k-points, bands at 260 k-points): 14 s on 16 vCPUs (AMD EPYC).", "r²SCAN single point with density of states (8 atoms, 175 k-points, 1,400-point k-mesh for the density of states): 9 s on 16 vCPUs (AMD EPYC).", "r²SCAN+SOC single point with density of states (8 atoms, 175 k-points, 1,400-point k-mesh for the density of states): 27 s on 16 vCPUs (AMD EPYC).", "Together these used 24 vCPU-minutes."]}}